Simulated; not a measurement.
{"formula": "YAu2", "space_group": "I4/mmm", "property": "relaxed structure and formation energy", "method": {"name": "r²SCAN", "program": "dft", "known_error": "On alloys and other crystals with few anions or none in our tests, it missed measured formation enthalpies by 0.05 eV per atom and volumes by 1.5% on average."}, "notes": ["A learned potential took the relaxation's first steps, and DFT finished it. No distortion of lower symmetry was looked for, except any that an order of spins or orbitals brings, so the crystal may be unstable against one.", "The values with spin–orbit coupling rest on a further run, with no atom moved. All the others leave it out.", "The hull is built from a list of measured and predicted phases of these elements, in the same method. Most of those were relaxed by a learned potential and then loosely by DFT, which in a few left the potential's cell as it was.", "In our tests the cohesive energies of 22 transition metals missed by 0.4 eV per atom on average, and a compound carries its elements' errors in proportion.", "The states at the Fermi level are averaged over about 0.1 eV.", "The formation energy is relative to hcp Y (ferromagnetic in r²SCAN, unlike the real metal; the moments lower it by about 40 meV per atom) and fcc Au."], "values": {"formation_energy_eV_per_atom": -0.919, "energy_above_hull_meV_per_atom": 0, "cohesive_energy_eV_per_atom": 4.57, "band_gap_eV": 0.0, "states_at_fermi_level_per_eV_per_atom": 0.35, "unenhanced_sommerfeld_coefficient_mJ_per_K2_per_mol_of_atoms": 0.81, "density_g_per_cm3": 12.81, "volume_Å3_per_atom": 20.87, "magnetic_order": "none", "formation_energy_with_spin_orbit_eV_per_atom": -0.927, "band_gap_with_spin_orbit_eV": 0.0, "states_at_fermi_level_with_spin_orbit_per_eV_per_atom": 0.35, "dimensions_of_bonding": 3, "is_polar": false, "nearest_neighbours_Å": {"Au–Au": 2.98, "Y–Au": 3.02}, "neighbours": {"Y": "10 Au (2 at 3.02 and 8 at 3.03 Å)", "Au": "5 Au (1 at 2.98 and 4 at 3.05 Å) and 5 Y (1 at 3.02 and 4 at 3.03 Å)"}, "shortest_distances_of_other_pairs_Å": {"Y–Y": 3.73}, "lowest_mixture_of_other_formulas": [{"formula": "Y7Au10", "space_group": "Cmce", "share_of_atoms": 0.515, "formation_energy_eV_per_atom": -0.939, "structure_is_by_analogy": true}, {"formula": "YAu3", "space_group": "Pmmn", "share_of_atoms": 0.485, "formation_energy_eV_per_atom": -0.759, "structure_is_from": "the Materials Project"}], "energy_above_that_mixture_meV_per_atom": -68}, "measured": ["Measured: formation enthalpy -253.8 kJ/mol (high-temperature direct synthesis calorimetry)."], "structure": {"cell": {"a": 3.727, "c": 9.014}, "sites": [["Y", "2a", 0, 0, 0], ["Au", "4e", 0, 0, 0.3347]], "relaxed_in": "r²SCAN", "before_relaxation": {"source": "a calculated one from the Materials Project", "space_group": "I4/mmm", "cell": {"a": 3.723, "c": 9.031}, "sites": [["Y", "2a", 0, 0, 0], ["Au", "4e", 0, 0, 0.3349]]}}, "notes_on_the_results": {"notes": ["Learned potentials relaxed some other structures of this formula and put them higher, and DFT didn't calculate them. The nearest is in space group P6/mmm, and is estimated to lie about 75 meV per atom higher.", "The relaxed crystal is itself among the listed phases, one from the Materials Project, and the Materials Project or the COD lists a sample in its space group.", "No lower state came from starting with parallel spins."]}, "run_times": {"relaxation_and_ground_state": ["r²SCAN single point, 4 runs (3 atoms): from 1 s (512 k-points, light settings) to 5 s (512 k-points, spin-polarised, light settings) on 4 vCPUs (AMD EPYC), summing to 13 s.", "r²SCAN relaxation (3 atoms, 576 k-points, 5 steps): 8 s on 4 vCPUs (AMD EPYC).", "r²SCAN relaxation (3 atoms, 3,888 k-points, 6 steps): 13 s on 16 vCPUs (AMD EPYC).", "r²SCAN single point with band energies (3 atoms, 864 k-points, bands at 336 k-points): 5 s on 4 vCPUs (AMD EPYC).", "r²SCAN single point with density of states (3 atoms, 3,087 k-points): 7 s on 4 vCPUs (AMD EPYC).", "r²SCAN+SOC single point with density of states (3 atoms, 3,087 k-points): 23 s on 16 vCPUs (AMD EPYC).", "Together these used 12 vCPU-minutes."]}}